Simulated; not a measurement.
{"formula": "La2Pd3SnGe4", "space_group": "P-4m2", "property": "orbital make-up of the electronic states", "method": {"name": "r²SCAN, with Löwdin's projections of the states", "program": "our DFT code", "known_error": "In our tests on 61 crystals, our DFT code and VASP agreed within 0.05 eV on a centre and 1 point on a share nine times in ten, but another choice of orbitals often changes a share by 10 to 60% of itself, and typically moves a centre by 0.1 eV, or by 0.3 for an early metal's d and 0.7 for a metal's p."}, "notes": ["Our DFT code projects the states on free atoms' orbitals, made orthogonal by Löwdin's method, and our own script averages over energy, so counts and shares are approximate.", "A shell's centre is the mean energy of the middle 80% of its filled states, over all its element's atoms, and its marks are the means around their 10% and 90% points. Its count includes its share of the bonds, so a formally empty shell has one too.", "Energies are from the Fermi level, and states are counted down to −12 eV, or −17 for La 5d, Sn 5s, Sn 5p, Ge 4s and Ge 4p. A shell may have gaps between its marks, so its centre is a mean and needn't be a level. Weight in a distant band can pull a mark far out, and the centre too.", "Densities of states are of both spins, and are converged to about 5%, except beside narrow peaks and in dips. Those at the Fermi level are averaged over about 0.1 eV, so beside a steep edge they take in its tail.", "The rest of the states lies in shells that aren't named, such as most elements' outer s, or in no orbital, as between the atoms. Most metals' empty p shells aren't projected on, so their neighbours' counts and shares take in part of that weight.", "The d shell of La is wide enough to take in part of the neighbours' states, so its weight in the filled states and at the Fermi level can be too high.", "The f shell of La is empty in the free atom, so its count is mixed in from other states, and its weight in the filled states and at the Fermi level depends much on the projection.", "These states are calculated without spin–orbit coupling, which would split Sn 5p."], "structure": {"cell": {"a": 4.385, "c": 10.661}, "sites": [["La", "2g", 0, 0.5, 0.2664], ["Pd", "1a", 0, 0, 0], ["Pd", "2g", 0, 0.5, 0.6183], ["Sn", "1b", 0.5, 0.5, 0], ["Ge", "1c", 0.5, 0.5, 0.5], ["Ge", "1d", 0, 0, 0.5], ["Ge", "2g", 0, 0.5, 0.8479]], "relaxed_in": "r²SCAN", "starting_structure": "a calculated one from the Alexandria database"}, "values": {"filled_shells": {"La 5d": {"electrons_per_atom": 2.1, "centre_eV": -2.7, "lower_mark_eV": -8.1, "upper_mark_eV": -0.5}, "La 4f": {"electrons_per_atom": 0.2, "centre_eV": -1.84, "lower_mark_eV": -5.4, "upper_mark_eV": -0.2}, "Pd 4d": {"electrons_per_atom": 9.2, "centre_eV": -3.69, "lower_mark_eV": -5.3, "upper_mark_eV": -2.0}, "Sn 5s": {"electrons_per_atom": 1.3, "centre_eV": -8.16, "lower_mark_eV": -11.1, "upper_mark_eV": -2.5}, "Sn 5p": {"electrons_per_atom": 2.5, "centre_eV": -4.28, "lower_mark_eV": -9.5, "upper_mark_eV": -1.3}, "Ge 4s": {"electrons_per_atom": 1.4, "centre_eV": -8.85, "lower_mark_eV": -10.8, "upper_mark_eV": -2.8}, "Ge 4p": {"electrons_per_atom": 2.8, "centre_eV": -3.33, "lower_mark_eV": -6.5, "upper_mark_eV": -0.8}}, "states_at_the_fermi_level_per_eV_per_atom": 0.29, "mean_states_per_eV_per_atom_in_ranges_from_the_fermi_level": {"−1.5 to 0 eV": 0.45, "−0.3 to 0 eV": 0.36, "0 to 0.3 eV": 0.33, "0 to 1.5 eV": 0.44}, "shares_at_the_fermi_level_percent": {"Ge 4p": 32, "La 5d": 26, "Pd 4d": 19, "Ge 4s": 6, "La 4f": 5, "Sn 5p": 5, "Sn 5s": 2, "the rest": 6}, "states_at_the_fermi_level_per_eV_per_atom_of_its_element": {"La 5d": 0.38, "La 4f": 0.07, "Pd 4d": 0.18, "Sn 5s": 0.047, "Sn 5p": 0.13, "Ge 4s": 0.04, "Ge 4p": 0.23}}, "ground_state": {"method": "r²SCAN", "program": "our DFT code", "energy_above_hull_meV_per_atom": 50, "magnetic_order": "none"}, "notes_on_the_results": {"notes": ["Within 1.5 eV of the Fermi level the density of states, per eV and atom and averaged over about 0.1 eV, is highest (0.75) at the upper end of that range. Within 1.5 eV of the Fermi level it is lowest (0.19) at +0.65 eV."]}, "run_times": {"this_property": ["Our DFT code, r²SCAN single point with density of states (10 atoms, 256 k-points, 1,575-point k-mesh for the density of states): 37 s on 16 vCPUs (AMD EPYC)."]}}